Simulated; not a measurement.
{"formula": "AgOCN", "space_group": "P2_1/m", "property": "point defect", "of": {"defect": "O vacancy"}, "method": {"name": "r²SCAN+rVV10 supercell at one k-point, searched from several starting structures in PBEsol, corrected for its size, and set against HSE06's band edges", "program": "VASP 6.6.1, with our DFT code for the band edges and the permittivity, and pydefect 0.10.1 for the correction", "known_error": "Seven anion vacancies' levels were 0.6 eV from measured ones on average; formation energies were 0.5 eV off for Schottky and Frenkel pairs, nearly all in halides, and a like calculation of neutral oxygen vacancies was 0.8 eV off."}, "notes": ["Charges from +2 to −2 were calculated, in a supercell of 64 atoms whose images lie 10.3 Å apart. There, at one mean-value k-point, away from Γ, VASP relaxed eight defect structures with PBEsol, and then, with r²SCAN+rVV10, the best at each charge that the defect held. A relaxation stops, often at its first step in the second functional, once it is predicted to gain under 4 meV more in the first or 8 meV in the second, and that gain is counted. One that runs out of steps may have up to 50 meV left. The size correction (after Kumagai and Oba) uses a static permittivity of 6.3 to 8.4 by axis.", "Only the nearest neighbours are listed, so longer bonds may be left out.", "The remaining notes are on the crystal's structure and ground state.", "r²SCAN+rVV10 puts Cu's and Ag's filled d levels too high, so such a compound's gap is typically 0.6 to 1.1 eV too narrow, and can close."], "caution": "Some of these results are doubtful; see the notes after them.", "structure": {"cell": {"a": 3.275, "b": 6.113, "c": 5.605, "beta": 86.41}, "sites": [["Ag", "2a", 0, 0, 0], ["C", "2e", 0.3186, 0.25, 0.4239], ["O", "2e", 0.4402, 0.25, 0.6191], ["N", "2e", 0.2045, 0.25, 0.2248]], "relaxed_in": "r²SCAN+rVV10", "starting_structure": "a measured one from the Crystallography Open Database"}, "values": {"stable_charges": null, "transition_levels": null, "formation_energy_with_fermi_level_at_valence_band_top_eV": null, "formation_energy_with_fermi_level_in_mid_gap_eV": null}, "ground_state": {"method": "r²SCAN+rVV10", "program": "our DFT code", "energy_above_hull_meV_per_atom": 241, "magnetic_order": "none"}, "notes_on_the_results": {"notes": ["The band edges are HSE06's, by our DFT code, 4.4 eV apart. Aligned by the mean electrostatic potential, HSE06's valence-band top lies 0.61 eV below r²SCAN+rVV10's, and its conduction-band bottom 0.53 eV above r²SCAN+rVV10's, whose gap is 3.31 eV with the supercell's settings. Unless it is said below, a deep level stays put while those edges move, so its depth changes by that edge's shift.", "The defect's levels aren't settled, since at a charge of −2 the whole cell rearranged. Started from the same rearrangement, the perfect supercell gains nothing that matters in PBEsol, so the rearrangement is the defect's own, and reaches too far for this cell.", "The study goes on without counting those runs of the defect, so none of the numbers below is settled. That leaves no calculated state at a charge of −2, though one there may be stable. It may lie far lower, so any formation energy below may be far too high, and any charge beyond those that were calculated is a guess. As the Fermi level rises through the gap, the defect's charge goes from 0 to −1. (0/−1) lies 3.36 eV above the valence-band top and 1.09 eV below the conduction-band bottom.", "At a charge of 0, one Ag atom nearby moves 1.4 Å towards the site, and then has 1 C at 2.06 Å, 2 N at 2.19 to 2.48 Å and 2 Ag at 2.80 to 2.97 Å. At a charge of −1, with one unpaired electron and 62% of the atoms' spin on three Ag, one Ag atom nearby moves 1.2 Å, and then has 2 N at 2.30 to 2.34 Å, 1 Ag at 2.72 Å and 1 O at 2.78 Å, while 2 other Ag atoms move 0.6 to 1.2 Å.", "Formation energy, not settled: 0.89 eV with the Fermi level in mid-gap (0.89 eV at the valence-band top and −0.20 eV at the conduction-band bottom), with a chemical potential, counted from the element at 0 K, of −2.08 eV for O, in equilibrium with elemental C and solid CO₂ from the Materials Project. By these energies the crystal can't form from N₂ and O₂ at 1000 K and 1 bar (−1.03 eV for N and −1.10 eV for O), so, of the growths that its competing phases allow, the one that needs the least of those gases is taken, whether or not it is the best. Where the energy is below zero, the defect would form until it had moved the Fermi level. These energies put the crystal 229 meV per atom above its competing phases of other formulas, so it is taken as level with them, which narrows the chemical potentials' range or fixes them.", "At a charge of −1 the defect can capture a hole from the valence-band top, which frees 3.36 eV. Its luminescence isn't settled, since its levels aren't, so these numbers are only for information. The atoms then move, by 17.4 amu^½ Å in mass-weighted distance, and give 1.39 eV to phonons, so the emission peaks at 1.97 eV. Of that relaxation, 0.24 eV is the correction for the cell's size, mostly for the ions' polarisation beyond it. The motion and its forces are only those within the cell. By the forces that set off that motion, the phonons' mean energy is 30 meV, and so the Huang–Rhys factor is 46. That makes the band 0.48 eV wide at half its height in the cold, and 0.67 eV at 300 K. The two states' parabolas cross 0.70 eV up, which is the classical barrier to capture without light. Any error in HSE06's gap passes into these energies.", "At a charge of −2 at least one starting structure didn't settle, or rearranged the whole cell, and is left out.", "These further numbers aren't settled. A state at a charge of −2 isn't counted, since the whole cell rearranged. If it is counted, then by r²SCAN+rVV10's own states, at 0, −1 and −2, (0/−2) lies 1.49 eV below the conduction-band bottom.", "The remaining notes are on the crystal's structure and ground state.", "Its volume ends 6% smaller than in the measured structure from which it began. The calculation leaves out thermal and zero-point expansion.", "Learned potentials relaxed some other structures of this formula and put them higher, and DFT didn't calculate them, so one may still be lower."]}, "run_times": {"this_property": ["Our DFT code, r²SCAN single point, 2 runs (8 atoms): 3 s (84 k-points) and 11 s (330 k-points) on 4 vCPUs (AMD EPYC).", "Our DFT code, r²SCAN single point with band energies, 3 runs (8 atoms): from 7 s (84 k-points, bands at 21 k-points) to 13 s (160 k-points, bands at 4 k-points) on 4 vCPUs, summing to 33 s.", "Our DFT code, HSE06 single point with band energies (8 atoms, 54 k-points, bands at 1 k-point): 17 s on 16 vCPUs (AMD EPYC).", "Our DFT code, r²SCAN DFPT Γ-point phonons, permittivity and Born charges with their ground state (8 atoms, 84 k-points, further k-points of its own for the field's response): 78 s on 4 vCPUs (Intel Xeon Platinum 8375C).", "Our DFT code, r²SCAN DFPT Γ-point phonons with their ground state (8 atoms, 320 k-points): 18 s on 16 vCPUs (AMD EPYC).", "pydefect, finite-size charge corrections, 11 runs: 2 to 4 s each on 4 vCPUs (AMD EPYC), summing to 29 s.", "Its runs, timed or not, include those on the perfect crystal, and any on an element, but not those behind its hull of competing phases."]}}